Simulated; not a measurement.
{"molecule": "SiHMeCl2", "what": "The cross section and rate for the ionisation of dichloro(methyl)silane by electrons, with its polarisability, in the gas", "formula": "CH4Cl2Si", "ligands": {"Me": "methyl"}, "about": "Each species is calculated as one molecule in vacuum, in its lowest form found. Molecules are chosen to fill series, and some have never been made.", "series": ["The ions of SiHCl2X, in the gas", "The ions of SiHMeClₙ, in the gas"], "method": {"structure": "The lowest form found of the neutral, a singlet, from starts that the learned potential OrbMol-v2 proposed. It was relaxed in ωB97X-D3(BJ), in PySCF.", "cross_section": "The binary-encounter-Bethe (BEB) model of Kim and Rudd (Phys. Rev. A 50, 3954), a formula with no fitted constant, on the binding and kinetic energies of Hartree–Fock orbitals from PySCF 2.15.1. Those are in def2-TZVP. The level with the largest share (96%) of the orbital that ωB97X-D3(BJ)'s ion lacks is moved to ωB97M-V's vertical ionisation energy, as is any that lies above that, and the others keep Hartree–Fock's energies, which are often too deep. The rates depend strongly on those levels, so they're rougher than the peak. It's the total over all the ions that a collision gives, but leaves out excitation followed by autoionisation. Orbitals of like energies are listed together. Atoms beyond Ne have that basis uncontracted, and SBKJC core potentials, after Huo and Kim (Chem. Phys. Lett. 319, 576). Ionisation from those cores is left out.", "on_G₀W₀'s_levels": "The same sum, on ωB97X-D3(BJ)'s orbitals in that basis, with their binding energies from PySCF's G₀W₀ (density-fitted, by analytic continuation), and with no level moved. Each estimates a band of the photoelectron spectrum, without spin–orbit coupling, though beyond about 20 eV a real band often breaks up into satellites. Levels that DFT puts deeper than 40 eV only keep DFT's energies, and are marked so. A level's make-up is Löwdin's, in the free atoms' orbitals.", "dipole_and_polarisability": "ωB97M-V without its VV10 term, in PySCF, with all electrons in x2c-TZVPPall and diffuse functions. The polarisability is the electronic part alone, from the dipole in small static fields."}, "checks_against_measurements": ["On 13 measured peak cross sections of main-group molecules (etchants, CO2 and halides of Si, Ga, Ge and Sn), BEB on Hartree–Fock's levels is off by a mean of 1.54 Å² (20.6%), and it misses the limits that were set beforehand (20% in values, 50% in their differences, and 85% of those with the right sign). Its mean signed error is -9.8%, and its largest is 3.71 Å². Its differences between related molecules are 38% off, and 10 of the 11 that are clearly not zero have the right sign. On those 13, BEB on G₀W₀'s levels is off by 22.7%, and misses the limits too. On 7 more (alcohols, oxides of nitrogen and C2H2), which are too few to judge, the two are off by 12.5% and 20.6%, or 16.1% and 19.5% with a rough value for SiMe4.", "The rates, and the cross sections away from the peak, aren't checked.", "On 240 measured photoelectron bands up to 20 eV, of 50 small closed-shell molecules with no metal (matched in order), G₀W₀ is off by a mean of 0.24 eV (1.6%) and at most 1.0 eV, which passes the limit of 3% that was set beforehand. On 58 measured first bands of closed shells, many with heavy atoms, G₀W₀ is off by a mean of 0.15 eV (1.3%) and at most 0.5 eV, which passes the limit of 3% that was set beforehand. Radicals' aren't checked.", "On 16 measured polarisabilities (of hydrides, halides, three metallocenes and OsO4), ωB97M-V is off by a mean of 0.31 Å³ (3.6%), which passes the limit of 6% that was set beforehand, as do its trends. It had no case like this one, so this counts as unchecked."], "vertical_ionisation_energy_eV": {"ωB97M-V": 11.19, "PBE0-D3(BJ)": 10.86, "r²SCAN-D4": 10.62, "B2GP-PLYP-D3(BJ)": 11.17, "CCSD(T)": 11.38}, "Hartree–Fock_orbitals_[binding_eV,kinetic_eV,electrons]": [[12.1, 25.2, 2, "moved to the ionisation energy"], [12.5, 24.5, 2], [12.9, 23.5, 4], [14.5, 21.6, 4], [14.7, 24.3, 2], [16.1, 23.0, 4], [19.0, 16.2, 2], [26.4, 31.6, 2], [29.7, 14.8, 2], [30.5, 13.2, 2], [305.5, 435.8, 2]], "BEB_cross_section_Å²": {"12 eV": 0.0923, "15 eV": 1.1, "20 eV": 4.02, "30 eV": 8.15, "50 eV": 11.4, "70 eV": 12.0, "100 eV": 11.5, "200 eV": 8.93, "500 eV": 5.11, "1000 eV": 3.06}, "its_peak": {"eV": 70, "Å²": 12.0}, "BEB_rate_coefficient_for_Maxwellian_electrons_m³_per_s": {"kT = 2 eV": {"value": 1.5e-16, "with_the_methods'_highest_and_lowest_ionisation_energies": [1.5e-16, 1.8e-16]}, "kT = 3 eV": {"value": 1.7e-15, "with_the_methods'_highest_and_lowest_ionisation_energies": [1.6e-15, 1.8e-15]}, "kT = 5 eV": {"value": 1.3e-14, "with_the_methods'_highest_and_lowest_ionisation_energies": [1.3e-14, 1.4e-14]}, "kT = 10 eV": {"value": 7.9e-14, "with_the_methods'_highest_and_lowest_ionisation_energies": [7.8e-14, 8.1e-14]}}, "on_G₀W₀'s_levels": {"G₀W₀_levels_[binding_eV,kinetic_eV,electrons,make-up]": [[11.5, 25.6, 2, "56% Cl 3p, 20% C 2p"], [11.9, 24.7, 2, "98% Cl 3p"], [12.3, 23.8, 4, "90% Cl 3p"], [13.8, 21.9, 4, "42% Cl 3p, 22% C 2p"], [14.0, 24.8, 2, "66% Cl 3p"], [15.3, 22.9, 4, "44% C 2p, 27% H 1s"], [17.7, 16.5, 2, "30% Cl 3p, 27% Si 3s"], [23.3, 32.1, 2, "50% C 2s, 34% H 1s"], [25.2, 15.0, 2, "86% Cl 3s"], [25.9, 13.1, 2, "76% Cl 3s"], [279.6, 435.4, 2, "99% C 1s", "DFT's"]], "BEB_cross_section_Å²": {"12 eV": 0.0618, "15 eV": 1.46, "20 eV": 4.76, "30 eV": 9.26, "50 eV": 12.7, "70 eV": 13.2, "100 eV": 12.6, "200 eV": 9.64, "500 eV": 5.48, "1000 eV": 3.28}, "its_peak": {"eV": 68, "Å²": 13.2}, "BEB_rate_coefficient_for_Maxwellian_electrons_m³_per_s": {"kT = 2 eV": 1.9e-16, "kT = 3 eV": 2.1e-15, "kT = 5 eV": 1.6e-14, "kT = 10 eV": 9e-14}, "agreement": "Its first level, at 11.52 eV, is 3% above ωB97M-V's vertical ionisation energy. Its peak is 10% above that on Hartree–Fock's levels, and its rate at kT = 3 eV is 22% above theirs."}, "in_ωB97M-V": {"dipole_moment_D": 1.97, "mean_polarisability_Å³": 9.8}, "atoms_in_ωB97X-D3(BJ)_Å": "Si 0.000 0.000 0.000; H 1.087 -0.758 -0.644; C 0.571 1.529 0.865; H -0.279 2.043 1.318; H 1.053 2.207 0.156; H 1.286 1.275 1.652; Cl -0.917 -1.248 1.339; Cl -1.353 0.501 -1.452", "run_times": ["ωB97X-D3(BJ) relaxations of a neutral species, with its vibrations, and its single points in four functionals and with spin–orbit coupling, and its ions at that structure, its Hartree–Fock orbitals and its dipole in small fields, in PySCF (8 atoms): 270 s on 4 vCPUs (AMD EPYC).", "ωB97X-D3(BJ) single points of a neutral and its cation, with the neutral's Hartree–Fock orbitals and G0W0 levels, in PySCF (8 atoms): 48 s on 4 vCPUs (Intel Xeon)."]}